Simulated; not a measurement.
{"formula": "ScRhSn2", "space_group": "Cmcm", "property": "relaxed structure and formation energy", "method": {"name": "r²SCAN", "program": "dft", "known_error": "On alloys and other crystals with few anions or none in our tests, it missed measured formation enthalpies by 0.05 eV per atom and volumes by 1.5% on average. Its competing phases and elements may have used any of our builds. Put on one zero, their energies agreed within 0.13 meV per atom in nine of ten, but about one magnetic run in fifty ended in another state."}, "notes": ["A learned potential took the relaxation's first steps, and DFT finished it. No distortion of lower symmetry was looked for, except any that an order of spins or orbitals brings, so the crystal may be unstable against one.", "The values with spin–orbit coupling rest on a further run, with no atom moved. All the others leave it out.", "The hull is built from a list of measured and predicted phases of these elements, in the same method. Most of those were relaxed by a learned potential and then loosely by DFT, which in a few left the potential's cell as it was.", "In our tests the cohesive energies of 22 transition metals missed by 0.4 eV per atom on average, and a compound carries its elements' errors in proportion.", "The states at the Fermi level are averaged over about 0.1 eV.", "The formation energy is relative to hcp Sc (ferromagnetic in r²SCAN, unlike the real metal; the moments lower that metal by about 40 meV per Sc atom), fcc Rh and grey Sn.", "r²SCAN puts grey tin, the reference for Sn, about 0.1 eV per atom too far below white tin, the metal (against the real difference in Mehl et al., arXiv:2010.07168). So a metal's formation energy can be about 0.1 eV too high for each Sn atom, as our fit to measured intermetallics also finds, with a wide scatter. That changes its energy above the hull only where elemental Sn is a competing phase."], "structure": {"cell": {"a": 4.311, "b": 10.609, "c": 7.114}, "sites": [["Sc", "4c", 0, 0.0701, 0.25], ["Rh", "4c", 0, 0.8056, 0.25], ["Sn", "8f", 0, 0.3623, 0.0363]], "relaxed_in": "r²SCAN", "before_relaxation": {"source": "a calculated one from the Alexandria database", "space_group": "Cmcm", "cell": {"a": 4.361, "b": 10.739, "c": 7.085}, "sites": [["Sc", "4c", 0, 0.0712, 0.25], ["Rh", "4c", 0, 0.8104, 0.25], ["Sn", "8f", 0, 0.3625, 0.0338]]}}, "values": {"formation_energy_eV_per_atom": -0.634, "energy_above_hull_meV_per_atom": 45, "cohesive_energy_eV_per_atom": 4.63, "band_gap_eV": 0.0, "states_at_fermi_level_per_eV_per_atom": 0.46, "unenhanced_sommerfeld_coefficient_mJ_per_K2_per_mol_of_atoms": 1.08, "density_g_per_cm3": 7.87, "volume_Å3_per_atom": 20.34, "magnetic_order": "none", "formation_energy_with_spin_orbit_eV_per_atom": -0.631, "band_gap_with_spin_orbit_eV": 0.0, "states_at_fermi_level_with_spin_orbit_per_eV_per_atom": 0.46, "dimensions_of_bonding": 3, "is_polar": false, "nearest_neighbours_Å": {"Rh–Sn": 2.71, "Sc–Rh": 2.81}, "neighbours": {"Sc": "3 Rh (1 at 2.81 and 2 at 3.30 Å) and 10 Sn (4 at 3.05, 4 at 3.44 and 2 at 3.45 Å)", "Rh": "6 Sn at 2.71 Å and 3 Sc (1 at 2.81 and 2 at 3.30 Å)", "Sn": "3 Rh at 2.71 Å, 4 Sn (1 at 2.97, 1 at 3.04 and 2 at 3.25 Å) and 5 Sc (2 at 3.05, 2 at 3.44 and 1 at 3.45 Å)"}, "shortest_distances_of_other_pairs_Å": {"Sc–Sc": 3.86}, "lowest_mixture_of_other_formulas": [{"formula": "Sc2Rh3Sn2", "space_group": "R3m", "share_of_atoms": 0.583, "formation_energy_eV_per_atom": -0.962, "structure_is_by_analogy": true}, {"formula": "ScSn2", "space_group": "I4_1/amd", "share_of_atoms": 0.25, "formation_energy_eV_per_atom": -0.473, "structure_is_from": "the Materials Project"}, {"formula": "Sn", "share_of_atoms": 0.167}], "energy_above_that_mixture_meV_per_atom": 45}, "notes_on_the_results": {"notes": ["Another structure of this formula, one built by analogy with a form of ScRhSi₂, in space group Pnma, lies 12 meV per atom above the crystal.", "No lower state came from starting with parallel or opposed spins."]}, "run_times": {"relaxation_and_ground_state": ["The learned potential PET-MAD, first guess at the structure, which DFT may not use (8 atoms): 13 s on 4 vCPUs (AMD EPYC).", "r²SCAN single point, 8 runs (8 atoms): from 8 s (240 k-points, light settings) to 30 s (240 k-points, spin-polarised, light settings) on 4 vCPUs (AMD EPYC), summing to 2.0 min.", "r²SCAN single point, 4 runs (16 atoms, spin-polarised, light settings): from 12 s (120 k-points) to 23 s (150 k-points) on 16 vCPUs (AMD EPYC), summing to 63 s.", "r²SCAN relaxation, 2 runs (8 atoms, 6 steps): 11 s (240 k-points) and 15 s (576 k-points) on 16 vCPUs (AMD EPYC).", "r²SCAN single point with band energies (8 atoms, 300 k-points, bands at 244 k-points): 9 s on 16 vCPUs (AMD EPYC).", "r²SCAN single point with density of states (8 atoms, 108 k-points, 864-point k-mesh for the density of states): 10 s on 4 vCPUs (AMD EPYC).", "r²SCAN+SOC single point with density of states (8 atoms, 108 k-points, 864-point k-mesh for the density of states): 17 s on 16 vCPUs (AMD EPYC).", "Together these used 40 vCPU-minutes."]}}